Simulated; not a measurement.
{"formula": "BaAg2PuCl8", "space_group": "P-1", "property": "electric field gradients and quadrupole couplings", "method": {"name": "r²SCAN+U (U = 1 eV on Pu)", "program": "dft", "known_error": "In our tests on 74 crystals, none a known magnet or with a U, 83 quadrupole couplings lay typically 10% from the measured ones, but small ones can be far off, and in four salts with nearly degenerate d orbitals Fe's Mössbauer splittings were mostly 1.6 to 3 times too large."}, "notes": ["The gradients are for atoms at rest. Vzz is the tensor's principal value of largest size. A coupling is the size of eQVzz/h, for the isotope's tabulated quadrupole moment Q (Stone, IAEA, INDC(NDS)-0833, 2021). A site's number counts its element's sites in the structure's order.", "Spin–orbit coupling is left out, which can move the gradients at and beside Pu. In our tests it moved some heavy elements' by next to nothing, and Bi's in Bi₂Se₃ by over half.", "The gradients are those of the magnetic state, whose order, uneven filling of the orbitals or slight distortion can give a site a gradient or an asymmetry that the structure's symmetry forbids. Where it makes a site's atoms differ, the largest is given. An NQR line leaves out the hyperfine field of that order, which would split it.", "The remaining notes are on the crystal's structure and ground state.", "r²SCAN+U can choose the wrong magnetic order, or give one to a crystal that really has none."], "caution": "Some of these results are doubtful; see the notes after them.", "values": {"sites": {"Ag": {"Vzz_1e21_V_per_m2": -9.28, "asymmetry": 0.76}, "Ba": {"Vzz_1e21_V_per_m2": 9.82, "asymmetry": 0.73, "isotope": "137Ba", "quadrupole_coupling_size_MHz": 56.0, "highest_NQR_line_MHz": 30.4}, "Pu": {"Vzz_1e21_V_per_m2": null}, "Cl1": {"Vzz_1e21_V_per_m2": 4.38, "asymmetry": 0.54, "Vzz_axis": "at 15° to its shortest bond (to Pu)", "isotope": "35Cl", "quadrupole_coupling_size_MHz": 8.64, "highest_NQR_line_MHz": 4.53}, "Cl2": {"Vzz_1e21_V_per_m2": 5.5, "asymmetry": 0.57, "Vzz_axis": "towards a neighbouring Pu", "isotope": "35Cl", "quadrupole_coupling_size_MHz": 10.9, "highest_NQR_line_MHz": 5.72}, "Cl3": {"Vzz_1e21_V_per_m2": -8.12, "asymmetry": 0.82, "Vzz_axis": "at 89° to its shortest bond (to Ag)", "isotope": "35Cl", "quadrupole_coupling_size_MHz": 16.0, "highest_NQR_line_MHz": 8.88}, "Cl4": {"Vzz_1e21_V_per_m2": 5.01, "asymmetry": 0.83, "Vzz_axis": "along c (towards a neighbouring Ag)", "isotope": "35Cl", "quadrupole_coupling_size_MHz": 9.9, "highest_NQR_line_MHz": 5.49}}}, "structure": {"cell": {"a": 6.308, "b": 6.807, "c": 9.116, "alpha": 111.45, "beta": 91.66, "gamma": 98.49}, "sites": [["Ag", "2i", 0.4703, 0.3043, 0.7974], ["Ba", "1a", 0, 0, 0], ["Pu", "1b", 0, 0, 0.5], ["Cl", "2i", 0.0871, 0.7363, 0.2176], ["Cl", "2i", 0.1357, 0.7876, 0.6598], ["Cl", "2i", 0.3713, 0.2346, 0.5166], ["Cl", "2i", 0.4521, 0.2665, 0.0598]], "relaxed_in": "r²SCAN+U (U = 1 eV on Pu)", "starting_structure": "a calculated one from the Alexandria database"}, "ground_state": {"method": "r²SCAN+U", "program": "dft", "energy_above_hull_meV_per_atom": 53, "magnetic_order": "ferromagnetic", "kind_of_order_is_decided_in_this_method": false}, "notes_on_the_results": {"notes": ["In 10²¹ V/m², Vzz comes out as −37.8 (asymmetry 0.41) at Pu. That isn't given as a value, since the f shell may be partly filled, and this calculation can't be relied on for which of its orbitals are filled.", "By Löwdin's projections, Cl2's p orbital along the axis of Vzz holds 1.72 electrons, and the two across it 1.82 each on average; Cl3's p orbital along the axis of Vzz holds 1.86 electrons, and the two across it 1.75 each on average; Cl4's p orbital along the axis of Vzz holds 1.82 electrons, and the two across it 1.88 each on average. These counts move charge from anions to cations, so they compare only between sites with like neighbours, and to about 0.03 electron. In our tests an imbalance of under 0.2 electron followed the gradient poorly.", "Where the asymmetry is near 1, Vzz's sign and axis say little.", "The remaining notes are on the crystal's structure and ground state.", "The ground state's moments on plutonium are the spins alone, without the orbital moments that spin–orbit coupling brings. The real moments on plutonium, and their order, may be quite different, or they may vanish.", "The magnetic order is undecided, since the lowest states are too close to rank with confidence.", "The electrons with a U may settle in several states, and this is the lowest that a search found in this cell."]}, "run_times": {"this_property": ["r²SCAN+U single point with electric field gradients (12 atoms, 120 k-points, spin-polarised): 69 s on 16 vCPUs (Intel Xeon).", "r²SCAN+U single point (12 atoms, 120 k-points, spin-polarised): 2.4 min on 16 vCPUs (Intel Xeon).", "Together these used 57 vCPU-minutes."]}}